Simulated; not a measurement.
{"material": "amorphous Sb₂₄As₁₇Se₅₁Te₈", "family": "infrared chalcogenide glasses", "design": {"base": "Se", "second": "Te", "second_percent": 8, "third": "As", "third_percent": 17, "fourth": "Sb", "fourth_percent": 24}, "nominal_atomic_percent": {"As": 17.0, "Sb": 24.0, "Se": 51.0, "Te": 8.0}, "method": "One cell of this glass, which learned potentials quenched from the melt and DFT then relaxed. One cell's values scatter about the glass's. The melts were cooled under a load, which was chosen to bring six trial glasses near their measured densities. So fast a quench leaves more disorder than a real glass has, and the composition may really crystallise or unmix. VASP then calculated the cells in r²SCAN+rVV10 at one k-point, without spin. A cell counts as relaxed if no force is over 0.15 eV/Å. A learned potential proposes how the ions follow a strain or a field, and directions in which it slides are pinned. That can leave one cell's modulus a fifth too high. The moduli are Voigt's averages, an upper bound. Neighbours are counted within 0.4 Å of the sum of their covalent radii but not across four-membered rings, and their means are over the atoms. The mean bond length averages each kind of bond's median. The formation energy is from the elements' crystals and molecules, whose runs had their own cutoff and k-meshes, with no correction. The electrons' responses are plain r²SCAN's. The spectrum is of independent electrons on a finer mesh, with the empty bands raised by HSE06's shift. Tauc's line is fitted where α is 100,000 to 400,000 per cm. The index is at 1550 nm, from that spectrum alone. The index leaves out the defects' absorption, below the Tauc gap or under 0.25 eV in r²SCAN. A nearly gapless cell's index can be a fifth from the others'.", "check_against_measurements": {"summary": "Against measurements on chalcogenide films and glasses, this method's mean error, and its root-mean-square error in a change, were: density 3% low and 4% (32 cases, and 1 with no value); Young's modulus 14% low and 20% (32 cases); index 7% high and 11% (18 cases); dielectric constant κ 4% high and 24% (8 cases, and 2 with no value); Tauc gap 22% low and 29% (27 cases). Over amorphous materials of all sorts, they were 1% high and 2% for 50 bond lengths, and 1% high and 13% for 53 coordination numbers. Between like materials the Tauc gap did no better than predicting no change. There were too few cases to judge dielectric constant κ. No formation energy or thermal conductivity was compared.", "properties": {"density": {"bar": "met", "least_change_taken_as_resolved": "10%"}, "Young's modulus": {"bar": "missed, with an error in a change of 20%, against a bar of 13% and 44% for predicting no change", "least_change_taken_as_resolved": "22%"}, "refractive index": {"bar": "missed, with an error in a change of 11%, against a bar of 3.5% and 22% for predicting no change", "least_change_taken_as_resolved": "13%"}, "mean bond length": {"bar": "missed, with an error in a change of 2.7% among films, against a bar of 2% and 22% for predicting no change", "least_change_taken_as_resolved": "4%"}, "mean coordination number": {"bar": "missed, with an error in a change of 13% (15% among films), against a bar of 10% and 69% for predicting no change", "least_change_taken_as_resolved": "17%"}}, "failed": {"Tauc gap, between like materials": "an error in a change of 29%, against a bar of 9% and 24% for predicting no change"}}, "atoms_in_the_cell": {"As": 17, "Sb": 25, "Se": 52, "Te": 8}, "density_g_per_cm3": 5.03, "youngs_modulus_gpa": 17.647, "mean_coordination": 2.529, "mean_bond_length_angstrom": 2.594, "formation_energy_ev_per_atom": -0.095, "bulk_modulus_gpa": 16.25, "shear_modulus_gpa": 6.689, "failures": [], "structure_from_the_learned_potential": {"cubic_cell_side_angstrom": 14.59, "positions_angstrom": {"As": [[9.969, 1.019, 5.923], [7.467, 5.865, 4.476], [2.059, 6.773, 6.743], [5.435, 14.097, 2.268], [9.142, 4.128, 7.438], [4.118, 12.089, 7.133], [9.237, 0.171, 8.171], [11.61, 4.216, 7.922], [12.366, 9.21, 11.481], [7.876, 3.542, 9.505], [6.753, 12.07, 3.027], [7.216, 3.841, 14.338], [5.785, 4.973, 11.451], [14.324, 1.96, 8.568], [8.194, 2.719, 5.692], [4.833, 11.958, 14.396], [14.539, 5.297, 6.599]], "Sb": [[13.63, 9.206, 4.783], [0.668, 0.808, 13.165], [14.201, 7.66, 12.748], [0.227, 7.126, 2.318], [3.982, 2.256, 11.854], [2.209, 13.167, 9.924], [4.627, 4.242, 5.888], [2.947, 10.196, 2.486], [7.691, 10.171, 12.509], [12.384, 12.787, 11.725], [9.522, 0.057, 2.294], [1.612, 9.032, 9.731], [7.589, 13.951, 13.455], [12.933, 11.746, 2.095], [7.674, 10.687, 8.695], [6.028, 14.194, 9.69], [12.258, 4.539, 0.803], [11.128, 8.249, 0.678], [12.895, 0.782, 1.287], [10.216, 2.298, 12.781], [10.982, 11.772, 6.238], [1.405, 2.041, 4.938], [12.129, 8.004, 8.651], [2.461, 5.391, 13.112], [5.125, 0.659, 4.694]], "Se": [[7.312, 13.456, 7.434], [13.969, 1.097, 6.371], [0.306, 4.977, 0.889], [14.217, 13.002, 13.551], [3.161, 14.562, 12.888], [7.134, 0.997, 1.509], [1.376, 8.971, 6.335], [1.813, 9.065, 12.317], [8.755, 12.224, 1.677], [3.613, 0.54, 8.99], [5.832, 10.459, 1.46], [2.756, 14.312, 4.88], [8.209, 12.42, 11.276], [11.108, 5.74, 9.695], [12.631, 13.882, 3.524], [4.416, 6.867, 11.872], [2.497, 3.215, 7.019], [5.057, 10.35, 12.624], [2.673, 7.838, 1.434], [11.364, 10.23, 3.483], [1.771, 12.165, 7.539], [9.444, 3.246, 0.539], [1.722, 3.649, 11.342], [12.725, 2.628, 13.287], [0.046, 4.775, 4.375], [13.765, 8.934, 0.514], [10.99, 13.177, 8.497], [13.592, 10.952, 10.284], [8.707, 14.012, 4.684], [4.485, 3.0, 3.612], [14.497, 14.558, 9.988], [13.294, 10.762, 6.849], [12.613, 6.869, 6.314], [9.85, 9.688, 7.282], [0.865, 1.096, 1.19], [2.525, 11.681, 0.404], [6.91, 9.675, 6.374], [14.4, 7.102, 9.716], [3.957, 3.551, 14.203], [3.459, 6.345, 4.859], [4.868, 11.485, 9.369], [11.938, 2.205, 9.218], [6.572, 5.573, 9.265], [12.348, 2.761, 2.823], [11.297, 10.739, 13.012], [7.693, 8.636, 10.452], [0.529, 11.17, 3.478], [6.338, 2.122, 8.412], [11.296, 6.649, 13.276], [10.177, 14.41, 13.701], [7.965, 7.463, 1.08], [7.013, 1.449, 12.129]], "Te": [[8.564, 6.573, 6.844], [11.63, 6.549, 2.842], [3.396, 6.839, 9.112], [4.35, 9.69, 6.039], [9.406, 4.175, 3.842], [8.085, 8.243, 3.54], [6.216, 5.621, 1.474], [8.041, 5.648, 12.62]]}}, "structure_relaxed_by_dft": {"cubic_cell_side_angstrom": 14.609, "positions_angstrom": {"As": [[9.994, 1.119, 5.896], [7.411, 5.945, 4.578], [2.054, 6.756, 6.806], [5.428, 14.164, 2.27], [9.106, 4.225, 7.428], [4.091, 12.054, 7.177], [9.418, 0.116, 8.15], [11.617, 4.165, 7.892], [12.347, 9.302, 11.35], [7.85, 3.468, 9.474], [6.798, 12.141, 3.022], [7.411, 4.049, 14.028], [5.859, 5.046, 11.595], [14.243, 1.913, 8.503], [8.179, 2.806, 5.635], [4.767, 12.036, 14.556], [14.607, 5.213, 6.576]], "Sb": [[13.627, 9.178, 4.648], [0.698, 0.815, 13.197], [14.194, 7.747, 12.656], [0.236, 7.046, 2.339], [3.913, 2.418, 12.046], [2.286, 13.223, 10.031], [4.596, 4.172, 5.955], [2.952, 10.245, 2.685], [7.524, 10.113, 12.629], [12.469, 12.868, 11.564], [9.542, 0.087, 2.246], [1.752, 9.166, 9.764], [7.572, 13.882, 13.479], [13.098, 11.841, 2.055], [7.453, 10.71, 8.859], [6.17, 14.29, 9.763], [12.252, 4.576, 0.71], [11.269, 8.391, 0.605], [12.879, 0.788, 1.241], [10.244, 2.347, 12.757], [10.658, 11.422, 6.514], [1.441, 1.961, 4.948], [12.209, 7.893, 8.545], [2.424, 5.465, 13.422], [5.15, 0.615, 4.75]], "Se": [[7.722, 13.131, 7.407], [13.998, 0.97, 6.327], [0.351, 4.9, 0.88], [14.312, 13.0, 13.383], [3.202, 0.039, 12.981], [7.122, 0.988, 1.367], [1.414, 8.971, 6.305], [1.8, 9.199, 12.35], [8.742, 12.284, 1.59], [3.766, 0.599, 9.182], [5.794, 10.48, 1.54], [2.818, 14.192, 4.817], [8.208, 12.264, 11.263], [11.254, 5.643, 9.714], [12.624, 13.957, 3.48], [4.391, 6.896, 11.943], [2.448, 3.14, 7.079], [4.936, 10.505, 12.695], [2.745, 7.897, 1.604], [11.472, 10.289, 3.298], [1.749, 12.259, 7.64], [9.469, 3.364, 0.502], [1.629, 3.763, 11.626], [12.716, 2.689, 13.161], [0.128, 4.684, 4.337], [13.91, 8.95, 0.459], [11.461, 13.433, 7.955], [13.627, 10.979, 10.151], [8.741, 14.095, 4.67], [4.464, 2.926, 3.683], [14.55, 0.01, 10.032], [13.11, 10.524, 6.835], [12.682, 6.74, 6.222], [9.932, 9.953, 8.541], [0.836, 1.024, 1.208], [2.474, 11.76, 0.613], [6.929, 9.817, 6.416], [14.542, 7.227, 9.608], [3.874, 3.543, 14.488], [3.46, 6.284, 4.919], [4.715, 11.485, 9.484], [11.849, 2.088, 9.147], [6.234, 5.271, 9.235], [12.227, 2.783, 2.73], [11.331, 10.817, 12.91], [7.353, 8.61, 10.56], [0.535, 11.235, 3.645], [6.655, 1.853, 8.186], [11.413, 6.695, 13.256], [10.133, 14.444, 13.619], [8.063, 7.333, 1.041], [6.795, 1.23, 11.958]], "Te": [[8.465, 6.717, 6.91], [11.69, 6.607, 2.751], [3.361, 6.778, 9.348], [4.348, 9.553, 6.245], [9.371, 4.334, 3.841], [7.946, 8.246, 3.43], [6.054, 5.631, 0.987], [8.263, 5.931, 12.359]]}}, "run_times": ["melt and quench on a learned NEP in LAMMPS, and an anneal on PET-MAD-S 1.6, 6 runs (98 to 102 atoms): 1,214 to 1,336 s each on 4 vCPUs (AMD EPYC).", "r²SCAN+rVV10 relaxation in VASP, 6 runs (98 to 102 atoms): 803 to 1,236 s each on 16 vCPUs (AMD EPYC, Intel Xeon).", "r²SCAN response to a field in VASP, 3 runs (98 to 102 atoms): 1,135 to 1,690 s each on 16 vCPUs (Intel Xeon).", "r²SCAN+rVV10 force constants in VASP, 3 runs (98 to 102 atoms): 467 to 729 s each on 16 vCPUs (AMD EPYC, Intel Xeon).", "r²SCAN+rVV10 elastic constants in VASP, 6 runs (98 to 102 atoms): 651 to 1,249 s each on 16 vCPUs (AMD EPYC, Intel Xeon).", "HSE06 levels in VASP, 4 runs (98 to 102 atoms): 177 to 224 s each on 16 vCPUs (AMD EPYC, Intel Xeon).", "r²SCAN optical spectrum in VASP, 4 runs (98 to 102 atoms): 399 to 618 s each on 16 vCPUs (AMD EPYC, Intel Xeon).", "r²SCAN response to a field in VASP, with no result: 157 s on 16 vCPUs (Intel Xeon)."]}